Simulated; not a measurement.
{"formula": "BaTiO3", "space_group": "P6_3/mmc", "property": "point defect", "of": {"defect": "O vacancy", "site": ["O", "6h", 0.5179, 0.0358, 0.25]}, "method": {"name": "DD-RSH-CAM supercell at one k-point, with the atoms held where r²SCAN left them after a search in PBEsol, and corrected for its size", "program": "VASP 6.6.1, with our DFT code for the band gap and the permittivities, and pydefect 0.10.1 for the correction", "known_error": "Seven anion vacancies' levels were 0.2 eV from measured ones on average."}, "notes": ["Charges from +2 to 0 were calculated, in a supercell of 90 atoms whose images lie 9.9 Å apart. There, at one mean-value k-point, away from Γ, VASP relaxed six defect structures with PBEsol, and then, with r²SCAN, the best at each charge that the defect held. A relaxation stops, often at its first step in the second functional, once it is predicted to gain under 4 meV more in the first or 8 meV in the second, and that gain is counted. One that runs out of steps may have up to 50 meV left. The size correction (after Kumagai and Oba) uses a static permittivity taken as 121 to over 200 by axis. In our DFT code's perturbation theory with r²SCAN a polar vibration is imaginary, at 123i cm⁻¹, so the crystal has no static permittivity of its own, and that vibration is taken as real and very soft. Of two sites it is on the one that is lowest at a charge of +2, by 0.78 eV in PBEsol. Its other charges were started only there, and on another site its levels may differ.", "The remaining notes are on the crystal's structure and ground state.", "The crystal lies 8 meV per atom above another structure of this formula, a measured one (COD 9016624) in space group R3m.", "A real form can lie above another if it is made at high pressure or temperature. DFT can also misrank two forms, as r²SCAN puts rutile above anatase, and hcp Co above bcc.", "The gap in r²SCAN is typically 20 to 30% too narrow, by our tests."], "caution": "Some of these results are doubtful; see the notes after them.", "structure": {"cell": {"a": 5.727, "c": 13.954}, "sites": [["Ba", "2b", 0, 0, 0.25], ["Ba", "4f", "1/3", "2/3", 0.097], ["Ti", "2a", 0, 0, 0], ["Ti", "4f", "1/3", "2/3", 0.6537], ["O", "6h", 0.5179, 0.0358, 0.25], ["O", "12k", 0.1652, 0.3304, 0.5806]], "relaxed_in": "r²SCAN", "starting_structure": "a measured one from the Crystallography Open Database"}, "values": {"stable_charges": null, "transition_levels": null}, "ground_state": {"method": "r²SCAN", "program": "our DFT code", "energy_above_hull_meV_per_atom": 8, "magnetic_order": "none"}, "notes_on_the_results": {"notes": ["The perfect crystal gains by a distortion that a defect or a carrier set off in another calculation, so it is probably unstable at 0 K, and these numbers are for the undistorted form.", "VASP then ran DD-RSH-CAM on two of the defect's structures and on the perfect cell, with the atoms held. Those are the states that were stable in r²SCAN or might become so, and the hybrid hasn't tested any other charge. The valence-band top is the perfect cell's highest level, moved by r²SCAN's step from its k-point to the true top, and the gap of 4.3 eV is DD-RSH-CAM's by our DFT code. DD-RSH-CAM's share of exact exchange falls from 100% at short range to 18% at long range, which is the inverse of the crystal's electronic permittivity, and is half way between at 0.3 Å. Where a band edge is made of d levels whose shell isn't full, DD-RSH-CAM's gap can be far too wide: by 1 to 3 eV in the monoxides from MnO to NiO (Liu et al., 2020, J. Phys.: Condens. Matter 32, 015502). In our tests it is 0.7 eV too wide in TiO₂, whose shell is empty, and in LiCoO₂, whose cobalt has no moment, it is 6.5 eV where HSE06 gives 4.2.", "Its levels in DD-RSH-CAM aren't settled, since at a charge of +1 a carrier has a wide orbital, which in so small a cell gains up to 0.3 eV too much by exchange with itself.", "Counting from the valence-band top, the study from r²SCAN's energies, in HSE06's gap of 3.3 eV, has (+2/+1) not settled; (+1/0) not settled. Not all of that study's levels are settled.", "These further numbers aren't settled. By DD-RSH-CAM's own states, at +2 and +1, (+2/+1) lies 0.23 eV below the conduction-band bottom. The energy of an electron in a wide orbital depends on the cell. At its one k-point, the perfect crystal's lowest empty level lies 0.20 eV above the conduction-band bottom, and the electron gains up to 0.31 eV by exchange with itself."]}, "run_times": {"this_property": ["Our DFT code, r²SCAN DFPT permittivity and Born charges with their ground state (30 atoms, 50 k-points, further k-points of its own for the field's response): 27 s on 16 vCPUs (AMD EPYC).", "Our DFT code, RPA@r²SCAN dielectric matrix at one q-point with its ground state (30 atoms, 4 k-points, 1,653 empty bands, 150 eV screening cutoff): 66 s on 16 vCPUs (AMD EPYC).", "Our DFT code, DD-RSH-CAM single point (30 atoms, 32 k-points): 1.7 min on 16 vCPUs (AMD EPYC).", "Our DFT code, r²SCAN single point (30 atoms, 32 k-points): 21 s on 4 vCPUs (Intel Xeon Platinum 8488C).", "Our DFT code, HSE06 single point (30 atoms, 32 k-points): 66 s on 16 vCPUs (AMD EPYC).", "Our DFT code, r²SCAN single point with band energies (30 atoms, 75 k-points, bands at 4 k-points): 23 s on 4 vCPUs (Intel Xeon 6975P-C).", "Our DFT code, r²SCAN DFPT Γ-point phonons, permittivity and Born charges with their ground state (30 atoms, 50 k-points, further k-points of its own for the field's response): 1.8 min on 16 vCPUs (AMD EPYC).", "pydefect, finite-size charge corrections, 10 runs: 2 to 4 s each on 4 vCPUs (AMD EPYC), summing to 27 s.", "Its runs, timed or not, include those on the perfect crystal, and the semilocal search for the defect's structures."]}}